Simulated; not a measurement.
{"formula": "ZrCoIrIn", "space_group": "F-43m", "property": "plasma frequency and Fermi velocity", "method": {"name": "r²SCAN", "program": "The DFT code and BoltzTraP2 26.3.1", "known_error": "In our tests on 28 metals, its plasma frequencies missed the measured ones by 13% in the median and were mostly too high, most of all in the magnets Fe and FeSn, at 1.7 and 2.6 times the measured."}, "notes": ["BoltzTraP2 interpolated the bands from 366 irreducible k-points. The sums over the Fermi surface are at 300 K, without spin–orbit coupling, averaged over magnetic domains. The plasma frequency is Drude's, unscreened. All electrons are taken to have one mean free path λ, which isn't calculated. Correlations that make electrons heavier are left out.", "These are the figures of the magnetic order that is given, and can change much with that order.", "The remaining notes are on the crystal's structure and ground state.", "r²SCAN can give a metal moments that are too large, or that the real one lacks, and can choose the wrong order."], "values": {"plasma_frequency_eV": 3.4, "rms_fermi_velocity_1e5_m_per_s": 4.91, "resistivity_times_mean_free_path_1e-16_ohm_m2": 21.5}, "structure": {"cell": {"a": 6.424}, "sites": [["Zr", "4a", 0, 0, 0], ["Co", "4c", 0.25, 0.25, 0.25], ["Ir", "4d", 0.75, 0.75, 0.75], ["In", "4b", 0.5, 0.5, 0.5]], "relaxed_in": "r²SCAN", "starting_structure": "a calculated one from the Open Quantum Materials Database"}, "ground_state": {"method": "r²SCAN", "program": "dft", "energy_above_hull_meV_per_atom": 0, "magnetic_order": "antiferromagnetic"}, "notes_on_the_results": {"notes": ["On their own k-mesh, these sums have 0.30 states per eV and atom at the Fermi level."]}, "run_times": {"this_property": ["r²SCAN single point with band energies, 5 runs (8 atoms, 640 k-points, spin-polarised): from 18 s (bands at 63 k-points) to 47 s (bands at 320 k-points) on 16 vCPUs (AMD EPYC), summing to 2.6 min.", "BoltzTraP2, band interpolation and Boltzmann transport, 3 runs (8 atoms, 6 bands): from 6 s (63 irreducible k-points) to 6 s (366 irreducible k-points) on 4 vCPUs (AMD EPYC), summing to 18 s.", "Together these used 42 vCPU-minutes."]}}